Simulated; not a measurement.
{"formula": "CrMnP2", "space_group": "Pmn2_1", "property": "magnetic ground state among collinear orders", "method": {"name": "r²SCAN", "program": "dft", "known_error": "On metals of V to Ni other than oxides and halides in our tests, it told rightly whether a magnet has a net moment or is an antiferromagnet in 82 of 96, made strong magnets' net moments 14% too large on average, and gave moments to 13 of 22 that have no magnetic order. Its competing phases and elements may have used one too. Put on one zero, their energies agreed within 0.13 meV per atom in nine of ten, but about one magnetic run in fifty ended in another state."}, "notes": ["The moments are spins alone, and a site's is that within a sphere whose radius is about 0.4 of its atom's shortest bond.", "A label such as P2 counts that element's sites, in the structure's order.", "The polarisation is averaged over about 0.1 eV.", "Moments that are too large can reverse the polarisation's sign, as they do in iron.", "r²SCAN puts the magnetic metals Cr, Fe and Co too low in energy beside many of their compounds, so one that has been made can seem unstable, most of all where that element is among its competing phases.", "In our tests r²SCAN made most magnetic metals' net moments too large, a few by over half. A weak moment can be several times too large, and even a large one may not be real."], "caution": "Some of these results are doubtful; see the notes after them.", "values": {"magnetic_order": "ferrimagnetic", "kind_of_order_is_decided_in_this_method": true, "net_moment_μB_per_formula_unit": 1.01, "magnetisation_T": 0.21, "site_moments_μB": {"Cr": -2.06, "Mn": 3.2, "P2": -0.04}, "spin_polarisation_at_fermi_level_percent": 73, "list_of_orders": [{"order": "the ground state's order (spins opposed in all of the Cr–Mn pairs at 2.74 Å and all at 3.01 Å)", "energy_meV_per_magnetic_atom": -109}, {"order": "spins opposed in none of the Cr–Mn pairs at 2.74 Å and all at 3.01 Å", "energy_meV_per_magnetic_atom": -44}, {"order": "parallel spins", "energy_meV_per_magnetic_atom": 0}, {"order": "spins opposed in half of the Cr–Mn pairs at 2.74 Å and half at 3.01 Å", "energy_meV_per_magnetic_atom": 22}]}, "structure": {"cell": {"a": 3.459, "b": 5.387, "c": 5.982}, "sites": [["Cr", "2a", 0, 0.238, 0], ["Mn", "2a", 0, 0.7367, 0.0882], ["P", "2a", 0, 0.0426, 0.3715], ["P", "2a", 0, 0.5531, 0.7183]], "relaxed_in": "r²SCAN", "starting_structure": "a calculated one from the Open Quantum Materials Database"}, "ground_state": {"method": "r²SCAN", "program": "dft", "energy_above_hull_meV_per_atom": 13}, "notes_on_the_results": {"notes": ["By their coarse meshes of k-points, the list's energies can be several meV off.", "Another structure of this formula, one from the Materials Project in space group Pmc2_1, lies 7 meV per atom below the crystal.", "Spins are opposed in all of the Cr–Mn pairs at 2.74 Å and in all at 3.01 Å.", "This is the lowest state found from 35 collinear starts. The list's distances and energies, per Cr or Mn atom, are from rougher runs with fewer k-points, on one structure close to the final one. With the two compared states relaxed and with the full k-points, this state lies 28 meV per Cr or Mn atom below parallel spins. The list leaves out further states, from +37 up."]}}